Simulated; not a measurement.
{"formula": "CeRhPbH2", "space_group": "P6_3/mmc", "property": "electric field gradients and quadrupole couplings", "method": {"name": "r²SCAN", "program": "dft", "known_error": "In our tests on 74 crystals, none a known magnet or with a U, 83 quadrupole couplings lay typically 10% from the measured ones, but small ones can be far off, and in four salts with nearly degenerate d orbitals Fe's Mössbauer splittings were mostly 1.6 to 3 times too large."}, "notes": ["The gradients are for atoms at rest. Vzz is the tensor's principal value of largest size. A coupling is the size of eQVzz/h, for the isotope's tabulated quadrupole moment Q (Stone, IAEA, INDC(NDS)-0833, 2021).", "Spin–orbit coupling is left out, which can move the gradients at and beside Ce and Pb. In our tests it moved some heavy elements' by next to nothing, and Bi's in Bi₂Se₃ by over half.", "We haven't compared a gradient at Pb with measurement, so the known error doesn't cover it.", "The gradients are those of the magnetic state, whose order, uneven filling of the orbitals or slight distortion can give a site a gradient or an asymmetry that the structure's symmetry forbids. Where it makes a site's atoms differ, the largest is given. An NQR line leaves out the hyperfine field of that order, which would split it.", "Our tests had no ²H.", "The remaining notes are on the crystal's structure and ground state.", "r²SCAN leaves the 4f electron of trivalent Ce at the Fermi level, which can make an insulator a metal. A partly filled 4f shell has several states in r²SCAN, and a calculation can end in one that is up to 0.1 eV per atom above the lowest.", "r²SCAN can give a metal moments that are too large, or that the real one lacks, and can choose the wrong order."], "caution": "Some of these results are doubtful; see the notes after them.", "values": {"sites": {"Ce": {"Vzz_1e21_V_per_m2": null}, "Rh": {"Vzz_1e21_V_per_m2": -0.88, "asymmetry": 0.0}, "Pb": {"Vzz_1e21_V_per_m2": 89.4, "asymmetry": 0.0}, "H": {"Vzz_1e21_V_per_m2": 0.9, "asymmetry": 0.0, "Vzz_axis": "along c (towards a neighbouring Rh)", "isotope": "2H", "quadrupole_coupling_size_MHz": 0.062, "highest_NQR_line_MHz": 0.046}}}, "structure": {"cell": {"a": 4.677, "c": 8.311}, "sites": [["Ce", "2a", 0, 0, 0], ["Rh", "2c", "1/3", "2/3", 0.25], ["Pb", "2d", "1/3", "2/3", 0.75], ["H", "4f", "1/3", "2/3", 0.047]], "relaxed_in": "r²SCAN", "starting_structure": "a calculated one, made by putting other elements into a structure from the Materials Project or the Crystallography Open Database and relaxing it with the learned potential PET-OMat"}, "ground_state": {"method": "r²SCAN", "program": "dft", "energy_above_hull_meV_per_atom": 0, "magnetic_order": "ferromagnetic", "kind_of_order_is_decided_in_this_method": false}, "notes_on_the_results": {"notes": ["In 10²¹ V/m², Vzz comes out as −3.11 (asymmetry 0.00) at Ce. That isn't given as a value, since the f shell may be partly filled, and this calculation can't be relied on for which of its orbitals are filled.", "At Rh and Pb, a coarser mesh of k-points may change the gradient by up to a quarter, or by 0.04 × 10²¹ V/m² where it is small.", "The remaining notes are on the crystal's structure and ground state.", "The magnetic order is undecided, since the lowest states are too close to rank with confidence."]}, "run_times": {"this_property": ["r²SCAN single point with electric field gradients, 2 runs (10 atoms, spin-polarised): 2.7 min (1,568 k-points) and 2.8 min (3,000 k-points) on 16 vCPUs (Intel Xeon)."]}}